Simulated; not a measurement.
{"material": "amorphous PScO₄ on GaN", "family": "amorphous insulators on GaN and silicon carbide", "design": {"channel": "GaN", "host": "P", "guest": "Sc", "share": 0.5, "nitrogen": 0}, "what": "one cell of amorphous PScO₄", "formula": "Sc18O72P18", "method": "Quenched from the melt with the learned potential PET-MAD, which also gave the vibrations, and relaxed with its cell in r²SCAN (our DFT code). The gap with vibrations is from one snapshot, so its difference from the gap at rest is noisy. A gap is at Γ. It passes over one filled level for every 20 anions, and up to as many empty ones that are spread over fewer than ten atoms. The optical permittivity is from r²SCAN in VASP.", "check_against_measurements": {"summary": "Barriers for holes were compared with 18 photoemission values from three groups, mostly of simple oxides on GaN. A change of insulator within one group's values was 0.63 eV off, against 1.03 eV for predicting no change, but among the metal oxides alone it was hardly better than predicting no change. Barriers for electrons failed the same check (1.6 eV off, no better than no change), and oxynitrides, the interface's own dipole and the other properties are unchecked.", "properties": {"barrier for holes": {"bar": "missed, with an error in a change of 0.63 eV, where 0.5 was allowed and predicting no change gives 1.03", "least_change_taken_as_resolved": "0.65 eV"}}, "failed": {"barrier for electrons": "an error in a change of 1.63 eV, against a bar of 0.50 and 1.60 for predicting no change"}}, "known_limit": "Against 12 measured cases on GaN and SiC, ten of this method's conduction edges were within about 0.8 eV, as often high as low. MgO's was about 3 eV too low, and that of an oxide of Al and Ti 1.5 eV too high. So a change in the barrier for electrons between insulators was no better than predicting none.", "caveats": ["By our own rule, a cell is partly crystallised if its cations' strongest Bragg peak is over half a perfect crystal's. Glassy ones have 0.15 to 0.4 of it, and some lie between.", "The hybrid's gaps of these glasses can miss those of real films by about 2 eV either way. Silica's is 9.9 eV against a measured 8.9 (Afanas'ev and Stesmans, 2000), and MgO's barriers on GaN are 2.3 eV for holes and 0.1 for electrons, against a measured 1.2 and 2.8 (Supardan and colleagues, 2019)."], "quench_ps": 14.1, "partly_crystallised": false, "density_g_cm3": 2.577, "optical_permittivity_zz": 2.657, "gap_ev": {"r2scan": 5.163, "hse06": 6.517, "dielectric_dependent_pbe0": 8.389, "dielectric_dependent_pbe0_with_vibrations": 8.28}, "cations": {"P": {"anions_around": 4.0, "median_bond_angstrom": 1.526}, "Sc": {"anions_around": 5.389, "median_bond_angstrom": 2.061}}, "largest_force_left_ev_angstrom": 0.052, "structure_from_learned_potential": {"lattice_angstrom": [[11.754, 0.0, 0.0], [0.0, 11.754, 0.0], [0.0, 0.0, 11.754]], "sites_fractional": [["O", 0.4918, 0.0778, 0.9666], ["O", 0.3679, 0.5995, 0.2252], ["O", 0.4546, 0.7986, 0.016], ["O", 0.2466, 0.4411, 0.5967], ["O", 0.075, 0.8744, 0.3846], ["O", 0.3614, 0.2581, 0.5995], ["Sc", 0.8302, 0.916, 0.5438], ["Sc", 0.1257, 0.7252, 0.8209], ["Sc", 0.5161, 0.5214, 0.4982], ["O", 0.401, 0.2432, 0.1306], ["Sc", 0.595, 0.7874, 0.6659], ["O", 0.2763, 0.1236, 0.965], ["O", 0.2877, 0.8187, 0.4874], ["Sc", 0.6471, 0.0871, 0.0449], ["Sc", 0.9369, 0.8359, 0.2963], ["O", 0.7772, 0.9203, 0.74], ["P", 0.379, 0.0694, 0.9088], ["O", 0.4118, 0.9458, 0.1667], ["O", 0.7757, 0.5694, 0.8968], ["O", 0.0909, 0.5759, 0.5434], ["P", 0.7047, 0.024, 0.7757], ["P", 0.3643, 0.9172, 0.4538], ["P", 0.8645, 0.6643, 0.4345], ["O", 0.5595, 0.3553, 0.452], ["O", 0.7997, 0.2981, 0.5954], ["O", 0.0704, 0.1792, 0.3964], ["P", 0.0073, 0.6546, 0.0863], ["O", 0.6718, 0.6002, 0.0814], ["O", 0.2955, 0.0001, 0.3737], ["O", 0.6737, 0.8565, 0.5354], ["P", 0.543, 0.271, 0.358], ["O", 0.4714, 0.8768, 0.3944], ["O", 0.1207, 0.2779, 0.9357], ["O", 0.8239, 0.5525, 0.4828], ["Sc", 0.132, 0.2329, 0.0903], ["O", 0.366, 0.5562, 0.4376], ["P", 0.8143, 0.6228, 0.7758], ["O", 0.6082, 0.1978, 0.6011], ["O", 0.1396, 0.832, 0.6657], ["P", 0.0765, 0.9427, 0.7094], ["O", 0.7966, 0.0779, 0.1524], ["O", 0.2021, 0.1132, 0.2007], ["O", 0.2373, 0.4502, 0.3051], ["Sc", 0.0787, 0.5078, 0.3099], ["Sc", 0.8732, 0.8661, 0.8858], ["P", 0.7354, 0.1881, 0.6041], ["P", 0.3467, 0.3721, 0.662], ["O", 0.4496, 0.4479, 0.6523], ["O", 0.9776, 0.9675, 0.6298], ["O", 0.3984, 0.9864, 0.56], ["Sc", 0.4586, 0.1213, 0.6355], ["O", 0.852, 0.5207, 0.7105], ["P", 0.3939, 0.8138, 0.8962], ["Sc", 0.3631, 0.1013, 0.2334], ["O", 0.0357, 0.8926, 0.8283], ["O", 0.8342, 0.9476, 0.3761], ["O", 0.5437, 0.6814, 0.5511], ["O", 0.7247, 0.0328, 0.903], ["O", 0.9979, 0.3842, 0.4214], ["O", 0.2879, 0.7428, 0.888], ["O", 0.6063, 0.2499, 0.0745], ["O", 0.4919, 0.4371, 0.0724], ["Sc", 0.7856, 0.1036, 0.3368], ["P", 0.921, 0.0483, 0.1124], ["O", 0.0589, 0.3262, 0.2333], ["O", 0.987, 0.7646, 0.1493], ["O", 0.5409, 0.3535, 0.2491], ["O", 0.983, 0.9976, 0.2179], ["O", 0.1462, 0.0491, 0.7336], ["O", 0.9818, 0.1549, 0.0756], ["O", 0.0549, 0.6793, 0.9693], ["P", 0.1354, 0.5016, 0.6415], ["Sc", 0.5989, 0.7557, 0.4026], ["O", 0.5854, 0.0105, 0.7315], ["O", 0.7775, 0.7632, 0.9858], ["O", 0.3786, 0.119, 0.7883], ["O", 0.7091, 0.6817, 0.7317], ["O", 0.9144, 0.9604, 0.0192], ["O", 0.7789, 0.7246, 0.3554], ["O", 0.9061, 0.7535, 0.5231], ["Sc", 0.1336, 0.749, 0.4828], ["O", 0.64, 0.1861, 0.3374], ["O", 0.7638, 0.1364, 0.7284], ["P", 0.5056, 0.3197, 0.12], ["O", 0.4345, 0.2001, 0.3597], ["Sc", 0.2023, 0.2063, 0.8199], ["O", 0.0713, 0.563, 0.1482], ["O", 0.8824, 0.238, 0.3205], ["O", 0.9095, 0.7098, 0.7966], ["O", 0.8826, 0.5965, 0.0738], ["O", 0.1956, 0.6466, 0.3478], ["Sc", 0.1258, 0.0319, 0.3289], ["P", 0.504, 0.8637, 0.1289], ["Sc", 0.5334, 0.5788, 0.1903], ["P", 0.0037, 0.2774, 0.3427], ["O", 0.4802, 0.7971, 0.8046], ["P", 0.7705, 0.6377, 0.0126], ["O", 0.6108, 0.9309, 0.1006], ["O", 0.5804, 0.5893, 0.3482], ["O", 0.1597, 0.5782, 0.7433], ["O", 0.2978, 0.3471, 0.7792], ["O", 0.7814, 0.0989, 0.5214], ["O", 0.972, 0.6503, 0.3574], ["P", 0.2985, 0.5638, 0.3279], ["O", 0.5363, 0.7648, 0.2054], ["Sc", 0.9053, 0.43, 0.576], ["O", 0.3453, 0.939, 0.8969], ["O", 0.0511, 0.4058, 0.6653]]}, "structure_after_r2scan": {"lattice_angstrom": [[12.05, 0.105, -0.094], [0.105, 11.37, -0.097], [-0.094, -0.097, 11.849]], "sites_fractional": [["O", 0.5068, 0.0722, 0.9578], ["O", 0.3681, 0.5877, 0.2232], ["O", 0.4734, 0.7974, 0.0107], ["O", 0.2331, 0.432, 0.5945], ["O", 0.0857, 0.8732, 0.3839], ["O", 0.3631, 0.2577, 0.5978], ["Sc", 0.8327, 0.913, 0.5459], ["Sc", 0.1443, 0.7292, 0.8311], ["Sc", 0.5035, 0.5266, 0.4998], ["O", 0.4237, 0.2364, 0.1248], ["Sc", 0.5876, 0.7969, 0.6608], ["O", 0.2976, 0.1317, 0.967], ["O", 0.3064, 0.8196, 0.4753], ["Sc", 0.655, 0.0798, 0.046], ["Sc", 0.9453, 0.8329, 0.3016], ["O", 0.791, 0.917, 0.7364], ["P", 0.3924, 0.0701, 0.9073], ["O", 0.4033, 0.9445, 0.1565], ["O", 0.7444, 0.5707, 0.9015], ["O", 0.1018, 0.5926, 0.5423], ["P", 0.7126, 0.0173, 0.7752], ["P", 0.3742, 0.926, 0.4451], ["P", 0.8577, 0.6603, 0.425], ["O", 0.5578, 0.3577, 0.4522], ["O", 0.8008, 0.2951, 0.5973], ["O", 0.0655, 0.1783, 0.3976], ["P", 0.003, 0.6503, 0.0785], ["O", 0.6829, 0.603, 0.1007], ["O", 0.2995, 0.0082, 0.3689], ["O", 0.6797, 0.8513, 0.5343], ["P", 0.5416, 0.2734, 0.3558], ["O", 0.4804, 0.8939, 0.3846], ["O", 0.1244, 0.2785, 0.9455], ["O", 0.8188, 0.5527, 0.4846], ["Sc", 0.1159, 0.2485, 0.1014], ["O", 0.3565, 0.5397, 0.43], ["P", 0.7881, 0.6152, 0.7812], ["O", 0.6085, 0.2077, 0.611], ["O", 0.1528, 0.8354, 0.6669], ["P", 0.0785, 0.9421, 0.7101], ["O", 0.8016, 0.0699, 0.1565], ["O", 0.2, 0.1275, 0.199], ["O", 0.2304, 0.4396, 0.2889], ["Sc", 0.0746, 0.5073, 0.305], ["Sc", 0.8766, 0.8585, 0.888], ["P", 0.7319, 0.1883, 0.6097], ["P", 0.3386, 0.3742, 0.6605], ["O", 0.432, 0.4594, 0.6513], ["O", 0.9845, 0.9657, 0.6268], ["O", 0.4056, 0.9915, 0.5555], ["Sc", 0.4651, 0.1254, 0.6386], ["O", 0.8216, 0.5049, 0.7188], ["P", 0.4028, 0.8097, 0.8972], ["Sc", 0.3605, 0.1089, 0.2248], ["O", 0.0356, 0.8823, 0.8218], ["O", 0.8443, 0.9486, 0.3787], ["O", 0.5277, 0.6951, 0.5445], ["O", 0.7289, 0.0201, 0.9028], ["O", 0.9967, 0.3902, 0.4336], ["O", 0.3004, 0.7353, 0.8987], ["O", 0.6238, 0.2492, 0.0773], ["O", 0.5039, 0.4372, 0.0675], ["Sc", 0.7813, 0.102, 0.3397], ["P", 0.924, 0.0476, 0.1154], ["O", 0.0377, 0.332, 0.2434], ["O", 0.9781, 0.7595, 0.1485], ["O", 0.5485, 0.3585, 0.2479], ["O", 0.9902, 0.9951, 0.2174], ["O", 0.1412, 0.0527, 0.7449], ["O", 0.9742, 0.163, 0.085], ["O", 0.0536, 0.6849, 0.9668], ["P", 0.1344, 0.5118, 0.6393], ["Sc", 0.5993, 0.7591, 0.4018], ["O", 0.5968, 0.9997, 0.7272], ["O", 0.7738, 0.7689, 0.993], ["O", 0.3866, 0.1153, 0.7864], ["O", 0.6896, 0.6787, 0.7291], ["O", 0.9236, 0.9621, 0.017], ["O", 0.7703, 0.7208, 0.3501], ["O", 0.908, 0.7539, 0.5069], ["Sc", 0.1569, 0.756, 0.4847], ["O", 0.6335, 0.1806, 0.3379], ["O", 0.7621, 0.1372, 0.7336], ["P", 0.5213, 0.3185, 0.118], ["O", 0.4322, 0.2092, 0.3513], ["Sc", 0.2071, 0.2063, 0.8313], ["O", 0.0671, 0.5543, 0.1388], ["O", 0.8747, 0.2409, 0.3385], ["O", 0.8847, 0.6977, 0.8035], ["O", 0.8852, 0.5893, 0.0521], ["O", 0.1948, 0.6426, 0.3402], ["Sc", 0.1307, 0.0343, 0.3237], ["P", 0.5013, 0.8639, 0.1308], ["Sc", 0.5345, 0.5744, 0.1944], ["P", 0.9937, 0.2807, 0.3546], ["O", 0.4783, 0.7921, 0.8003], ["P", 0.7657, 0.639, 0.0172], ["O", 0.6059, 0.9365, 0.1215], ["O", 0.573, 0.5884, 0.3537], ["O", 0.1704, 0.5845, 0.7421], ["O", 0.2945, 0.3481, 0.7769], ["O", 0.7689, 0.0928, 0.5256], ["O", 0.9569, 0.636, 0.3444], ["P", 0.294, 0.5527, 0.3184], ["O", 0.5281, 0.7612, 0.2066], ["Sc", 0.8958, 0.4333, 0.5835], ["O", 0.3515, 0.9377, 0.9003], ["O", 0.0415, 0.4293, 0.6675]]}, "run_times": ["r²SCAN and HSE06 on the channel's crystal in our DFT code (4 atoms): 11 s on 16 vCPUs (Intel Xeon).", "melt, quench and vibrations of the glass with PET-MAD, 6 runs (108 atoms): 1,776 to 3,409 s each on 4 vCPUs (AMD EPYC).", "r²SCAN relaxation of the glass in our DFT code, 6 runs (108 atoms): 344 to 529 s each on 16 vCPUs (AMD EPYC, Intel Xeon).", "levels of the glass in our DFT code, once with HSE06 and twice with dielectric-dependent PBE0, 6 runs (108 atoms): 253 to 721 s each on 16 vCPUs (AMD EPYC, Intel Xeon).", "melt and quench of the insulator on the channel with PET-MAD, 10 runs (291 atoms): 1,222 to 1,994 s each on 16 vCPUs (AMD EPYC).", "r²SCAN relaxation of the stack in our DFT code, 10 runs (381 atoms): 354 to 1,267 s each on 16 vCPUs (AMD EPYC, Intel Xeon)."]}